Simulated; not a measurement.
{"formula": "SrMg2Cu2", "space_group": "C2/m", "property": "Bader charges", "method": {"name": "r²SCAN, with Bader's analysis of the density", "program": "our DFT code", "known_error": "In our tests on over 100 crystals, our DFT code's and VASP's mean charges of an element differed by 0.01 e in the median, and by about 0.3 e at most, in perchlorates, where our DFT code's match a calculation with all the electrons."}, "notes": ["A Bader charge is not an oxidation state: in a salt it's usually smaller, and in an alloy it also counts how the atoms share the space.", "Our own script averages the atoms' charges, and gives any maximum of the density on a bond between two like atoms of a non-metal or metalloid to those atoms.", "Electrons between the atoms, as in an electride, count as an atom's unless the density has a maximum there."], "values": {"mean_charges_e": {"Sr": 1.31, "Mg": 0.96, "Cu": -1.61}, "mean_basin_volumes_Å3": {"Sr": 21.5, "Mg": 15.7, "Cu": 31.0}}, "structure": {"cell": {"a": 10.873, "b": 4.187, "c": 5.209, "beta": 104.12}, "sites": [["Sr", "2a", 0, 0, 0], ["Mg", "4i", 0.3404, 0, 0.4206], ["Cu", "4i", 0.2672, 0, 0.8883]], "relaxed_in": "r²SCAN", "starting_structure": "a calculated one from the Alexandria database"}, "ground_state": {"method": "r²SCAN", "program": "our DFT code", "energy_above_hull_meV_per_atom": 48, "magnetic_order": "none"}, "run_times": {"this_property": ["Our DFT code, r²SCAN single point with Bader charges (5 atoms, 768 k-points): 24 s on 4 vCPUs (AMD EPYC)."]}}